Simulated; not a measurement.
{"material": "AlN with Y on 16.7% of the cation sites, as a (0001) film at -3% biaxial strain", "series": ["AlN with 8 X on cation sites, in a cell of 48 formula units, as a film at -3% strain: the element X changes", "AlN with n Y on cation sites, in a cell of 48 formula units, as a film at -3% strain: the number n changes", "AlN with 8 Y on cation sites, in a cell of 48 formula units, as a film: the strain changes", "Wurtzites with 8 Y on cation sites, in a cell of 48 formula units, as a film at -3% strain: the host changes"], "method": "Plane-wave PAW DFT in our DFT code, with static nuclei, in a neutral periodic cell of 48 formula units, Al40Y8N48. Structures were searched with the learned potential PET-MAD, which also proposed the steps, and relaxed on r²SCAN+rVV10's forces at the k-point (¼, ¼, ¼). Values in r²SCAN, PBEsol and LDA are each relaxed again in that functional, on its own lattice, and HSE06's are single points on the r²SCAN+rVV10 structures. Energies, gaps and charges are taken on four k-points that include Γ, after a search for lower electronic states, which also tries spin in the main method, and in the others if the gap is narrow. A gap is between the last filled and the first empty level there, a defect's included. The smooth cutoff is centred at 570 eV, or 510 eV in HSE06. The film is a bulk cell with no surfaces, whose plane is held at this strain from the same composition's stress-free wurtzite phase (positive is tensile). Its height is free. The cations are in one fixed quasi-random arrangement. Coordinations are Hoppe's effective ones, with their weighted bond lengths. The dopants' and vacancies' sites aren't searched again in the reversed state, so it can differ in energy. Uniform reversal is a climbing elastic band on which the columns of atoms along c are held in step. The atoms are otherwise free. A barrier is its top over the starting state. That top wasn't tested for a second unstable direction, so a lower way may lie beside it. The polarisation is half the charge that a reversal moves along c, by Berry phases. Those phases, and the images' and the reversed state's energies, are at (¼, ¼, ¼). The steepest slope is the field along c at which the band's own path would run downhill throughout. Nothing is relaxed in a field, so it only estimates the intrinsic coercive field. Real films switch by nuclei and moving walls, at lower fields. The free path holds no atoms, and its barrier depends on the cell's size. It was searched with PET-MAD, on which its way between the saddles rests. The other methods have only the saddle that is highest in the main one.", "known_errors": ["The checks against measurements give mean differences, for r²SCAN+rVV10 unless another method is named. Our marks were set beforehand. A value's is in brackets, and changes between compositions or stresses have to be within 50% of their size, with 80% going the right way.", "The polarisation, against the remanent one of AlScN, AlBN, AlYN, AlGdN, GaScN and ZnMgO films: 7% off on 15 values (mark 10%); the changes are 37% off; 6 of 6 go the right way. This met our marks.", "The steepest slope of a uniform reversal's energy against its polarisation, in stress-free cells, against alloy films' coercive fields: 4.0 times as large on 9 values (mark 50%). This missed our marks. In clamped AlScN it's 6 times. Films switch by nuclei and moving walls.", "That slope's relative changes, against those of coercive fields: the changes are 39% off; 12 of 14 go the right way. This met our marks.", "Barriers have no measured values. Other dopants weren't checked, nor the effects of vacancies.", "VASP's r²SCAN+rVV10 differs by 1% on 6 barriers (of 228 meV per formula unit on average).", "In undoped crystals, on 24 barriers (of 409 meV per formula unit on average), the differences from the RPA are 3% for r²SCAN+rVV10, 4% for r²SCAN, 8% for PBEsol, 4% for LDA and 2% for HSE06.", "The free path is searched twice, the second time harder, and the lower sound one is kept. ", "Our DFT code warns that the Berry phases' mesh is coarse, but 2×2×4 k-points changed 7 polarisations by 0.2% at most.", "Another quasi-random arrangement of the dopants changed 12 uniform barriers by 4% on average, and 19 meV per formula unit at most."], "starting_state": {"r²SCAN+rVV10": {"a_A": 3.127, "c_A": 5.195, "c_over_a": 1.661, "mean_u": 0.3758, "least_and_most_buckling_of_a_column_A": [0.29, 0.77], "volume_per_cation_site_A3": 22.0, "by_element": {"Al": {"coordination": 4.0, "bond_A": 1.882, "bader_charge_e": 2.49}, "Y": {"coordination": 4.0, "bond_A": 2.181, "bader_charge_e": 1.95}, "N": {"coordination": 3.6, "bond_A": 1.898, "bader_charge_e": -2.4}}, "mean_stress_in_the_plane_GPa": -11.8}, "gap_eV": {"r²SCAN+rVV10": 3.94, "HSE06": 4.7}}, "uniform_reversal": {"by the layered hexagonal structure": {"motion": "Each buckled layer flattens, and buckles the other way.", "barrier_meV_per_formula_unit": {"r²SCAN+rVV10": 574.8, "r²SCAN": 564.4, "PBEsol": 546.3, "LDA": 565.3, "HSE06": 565.0}, "polarisation_uC_per_cm2": {"r²SCAN+rVV10": 136.5, "r²SCAN": 136.1, "PBEsol": 135.8, "LDA": 138.1}, "reversed_state's_energy_meV_per_formula_unit": {"r²SCAN+rVV10": 8.1, "r²SCAN": 7.9, "PBEsol": 7.1, "LDA": 7.6}, "no_field": "In r²SCAN+rVV10, r²SCAN, PBEsol and LDA the band takes another way, or is too irregular for one.", "r²SCAN+rVV10": {"anions'_mean_travel_against_the_cations_A": 1.292, "effective_charge_of_an_anion_over_that_travel_e": -2.9, "images": {"charge_switched_uC_per_cm2": [0.0, 0.8, 4.4, 19.8, 50.1, 87.6, 124.5, 166.5, 209.3, 245.0, 267.0, 272.3, 273.1], "energy_meV_per_formula_unit": [0.0, 8.0, 47.3, 168.2, 381.7, 539.1, 574.9, 556.3, 439.6, 224.9, 65.9, 18.0, 8.1], "largest_force_left_eV_per_A": 0.07}}, "top": {"r²SCAN+rVV10": {"a_A": 3.127, "c_A": 5.394, "c_over_a": 1.725, "mean_u": 0.488, "least_and_most_buckling_of_a_column_A": [0.01, 0.08], "volume_per_cation_site_A3": 22.84, "by_element": {"Al": {"coordination": 3.4, "bond_A": 1.822, "bader_charge_e": 2.49}, "Y": {"coordination": 3.9, "bond_A": 2.194, "bader_charge_e": 1.99}, "N": {"coordination": 3.1, "bond_A": 1.833, "bader_charge_e": -2.4}}, "mean_stress_in_the_plane_GPa": -19.9}, "gap_eV": {"r²SCAN+rVV10": 2.64, "HSE06": 3.32}}}}, "lowest_free_path_found": {"search": "PET-MAD relaxed 10 paths, towards 1 reversed state. The one that was kept, by its r²SCAN+rVV10 top, began as the route by the layered hexagonal structure, taken by single columns. It has 21 high summits in PET-MAD, of which r²SCAN+rVV10 refined 1.", "barrier_meV_per_formula_unit": {"r²SCAN+rVV10": 63.7, "r²SCAN": 59.3, "PBEsol": 63.7, "LDA": 67.1, "HSE06": 59.2}, "r²SCAN+rVV10": {"barrier_eV_per_cell": 3.06, "barrier_over_the_lowest_uniform_one": 0.11, "columns_at_the_top": {"under a fifth of the way": 4, "on their way": 1, "over four fifths of the way": 19}}, "top": {"r²SCAN+rVV10": {"a_A": 3.127, "c_A": 5.32, "c_over_a": 1.701, "mean_u": 0.5788, "least_and_most_buckling_of_a_column_A": [-0.84, 0.8], "volume_per_cation_site_A3": 22.53, "by_element": {"Al": {"coordination": 3.9, "bond_A": 1.876, "bader_charge_e": 2.49}, "Y": {"coordination": 4.0, "bond_A": 2.19, "bader_charge_e": 1.97}, "N": {"coordination": 3.6, "bond_A": 1.893, "bader_charge_e": -2.41}}, "mean_stress_in_the_plane_GPa": -11.0}, "gap_eV": {"r²SCAN+rVV10": 3.37, "HSE06": 4.13}}}, "changes": {"from": "AlN with Y on 16.7% of the cation sites, as a (0001) film at 0% biaxial strain", "the barrier to uniform reversal by the layered hexagonal structure, in meV per formula unit": {"r²SCAN+rVV10": 175.6, "r²SCAN": 162.3, "PBEsol": 191.0, "LDA": 201.0, "HSE06": 174.3, "methods_agree_on_the_sign": "yes"}, "the barrier on the lowest free path found, in meV per formula unit": {"r²SCAN+rVV10": 3.0, "r²SCAN": 2.9, "PBEsol": 2.4, "LDA": 2.8, "HSE06": 3.1, "methods_agree_on_the_sign": "yes"}, "the polarisation that reverses by the layered hexagonal structure, in μC/cm²": {"r²SCAN+rVV10": 16.3, "r²SCAN": 16.0, "PBEsol": 16.8, "LDA": 17.4, "methods_agree_on_the_sign": "yes"}}, "r²SCAN+rVV10_structure_at_the_top_by_the_layered_hexagonal_structure": {"cell_A": [[9.382, 0.0, 0.0], [0.0, 10.833, 0.0], [0.0, 0.0, 10.788]], "fractional_positions": {"Al": "0.9895 0.0017 0.9211; 0.1653 0.2358 0.9240; 0.0132 0.1771 0.2513; 0.1764 0.4120 0.1431; 0.9924 0.9858 0.5372; 0.1469 0.2600 0.5351; 0.9855 0.1651 0.7232; 0.1682 0.4125 0.7694; 0.9957 0.4939 0.9268; 0.1692 0.7600 0.9495; 0.0092 0.6857 0.1535; 0.1653 0.9402 0.1742; 0.0000 0.5026 0.5384; 0.1378 0.7326 0.4498; 0.9870 0.6705 0.7702; 0.1656 0.9217 0.7509; 0.3409 0.0022 0.9562; 0.5134 0.2447 0.9373; 0.3398 0.1796 0.2099; 0.5354 0.3960 0.1961; 0.5024 0.2543 0.5170; 0.3334 0.1567 0.7258; 0.3525 0.4950 0.9789; 0.4884 0.7468 0.9684; 0.4960 0.9332 0.2782; 0.4921 0.7437 0.4478; 0.4968 0.9170 0.6580; 0.8376 0.2510 0.9871; 0.6797 0.1774 0.2936; 0.6721 0.9964 0.4576; 0.8424 0.2523 0.5091; 0.6692 0.1507 0.6890; 0.8279 0.4182 0.7121; 0.6800 0.4956 0.9761; 0.8212 0.7498 0.9517; 0.8626 0.9229 0.2671; 0.6640 0.5075 0.4845; 0.8300 0.7404 0.4982; 0.6637 0.6764 0.7234; 0.8165 0.9117 0.7034", "Y": "0.2921 0.0192 0.4603; 0.5085 0.4248 0.7274; 0.3055 0.6637 0.2143; 0.3048 0.4355 0.3910; 0.3077 0.6708 0.6681; 0.6686 0.9923 0.0409; 0.8947 0.4502 0.2951; 0.6719 0.6721 0.2131", "N": "0.0078 0.0176 0.2210; 0.1726 0.2608 0.2105; 0.0036 0.1508 0.5249; 0.0928 0.3926 0.4508; 0.9881 0.9952 0.7244; 0.1608 0.2451 0.7358; 0.9927 0.1669 0.9375; 0.1727 0.4097 0.9496; 0.0795 0.5393 0.2088; 0.1577 0.7856 0.1238; 0.9808 0.6449 0.4602; 0.1290 0.8887 0.4817; 0.0015 0.4984 0.7435; 0.1410 0.7608 0.7619; 0.9875 0.6614 0.9508; 0.1689 0.9387 0.9312; 0.3327 0.0138 0.2235; 0.5125 0.2389 0.2374; 0.3202 0.2167 0.4886; 0.5162 0.4141 0.4734; 0.3229 0.9945 0.6841; 0.5025 0.2286 0.7013; 0.3419 0.1666 0.9334; 0.5102 0.4102 0.9368; 0.3623 0.4675 0.1656; 0.4857 0.7749 0.2500; 0.3115 0.6593 0.4352; 0.4982 0.9201 0.4633; 0.3047 0.4842 0.6956; 0.5162 0.7498 0.6519; 0.3316 0.6571 0.9461; 0.4874 0.9067 0.9596; 0.6826 0.0029 0.2740; 0.8504 0.2520 0.2855; 0.6682 0.1649 0.4847; 0.8230 0.4263 0.5281; 0.6539 0.9918 0.7148; 0.8230 0.2503 0.6970; 0.6726 0.1766 0.9840; 0.8465 0.4107 0.9697; 0.6947 0.4777 0.1767; 0.8691 0.7644 0.2302; 0.6686 0.6647 0.4415; 0.8263 0.9095 0.5034; 0.6987 0.5244 0.7694; 0.8332 0.7467 0.7058; 0.6581 0.6702 0.9848; 0.8441 0.9078 0.9538"}}, "run_times": ["one route's r²SCAN+rVV10 relaxations and elastic bands in our DFT code, with starts and steps from PET-MAD (96 atoms): 1,366 s on 8 vCPUs (AMD EPYC).", "a search for paths with PET-MAD, and its r²SCAN+rVV10 saddles in our DFT code, 2 runs (96 atoms): 2,530 to 9,543 s each on 16 vCPUs (AMD EPYC, Intel Xeon).", "r²SCAN+rVV10 single points in our DFT code, with a search for lower electronic states and Bader charges (96 atoms): 318 s on 8 vCPUs (AMD EPYC).", "the phases, bands and saddle relaxed again in r²SCAN, in our DFT code, with steps from PET-MAD (96 atoms): 538 s on 8 vCPUs (AMD EPYC).", "r²SCAN single points in our DFT code, with a search for lower electronic states (96 atoms): 166 s on 8 vCPUs (Intel Xeon).", "the phases, bands and saddle relaxed again in PBEsol, in our DFT code, with steps from PET-MAD (96 atoms): 382 s on 8 vCPUs (AMD EPYC).", "PBEsol single points in our DFT code, with a search for lower electronic states (96 atoms): 79 s on 8 vCPUs (Intel Xeon).", "the phases, bands and saddle relaxed again in LDA, in our DFT code, with steps from PET-MAD (96 atoms): 486 s on 8 vCPUs (Intel Xeon).", "LDA single points in our DFT code, with a search for lower electronic states (96 atoms): 64 s on 8 vCPUs (Intel Xeon).", "HSE06 single points in our DFT code, with a search for lower electronic states (96 atoms): 24 s on one H100.", "r²SCAN+rVV10 single points in our DFT code, with a search for lower electronic states and Berry phases (96 atoms): 328 s on 8 vCPUs (AMD EPYC).", "r²SCAN single points in our DFT code, with a search for lower electronic states and Berry phases (96 atoms): 435 s on 8 vCPUs (Intel Xeon).", "PBEsol single points in our DFT code, with a search for lower electronic states and Berry phases (96 atoms): 124 s on 8 vCPUs (Intel Xeon).", "LDA single points in our DFT code, with a search for lower electronic states and Berry phases (96 atoms): 124 s on 8 vCPUs (Intel Xeon)."]}